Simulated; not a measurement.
{"formula": "ZrNi6Zn5", "space_group": "P2/m", "property": "electric field gradients and quadrupole couplings", "method": {"name": "r²SCAN", "program": "our DFT code", "known_error": "In our tests on 74 crystals, 83 quadrupole couplings of various elements lay typically 10% from the measured ones, and within 25% four times in five, though small ones can be far off."}, "notes": ["The gradients are for atoms at rest. Vzz is the tensor's principal value of largest size. A coupling is the size of eQVzz/h, for the isotope's tabulated quadrupole moment Q (Stone, IAEA, INDC(NDS)-0833, 2021). A site's number counts its element's sites in the structure's order."], "caution": "Some of these results are doubtful; see the notes after them.", "structure": {"cell": {"a": 4.272, "b": 5.522, "c": 6.363, "beta": 98.89}, "sites": [["Zr", "1a", 0, 0, 0], ["Ni", "2j", 0.5, 0.265, 0], ["Ni", "4o", 0.1536, 0.2591, 0.342], ["Zn", "1b", 0, 0.5, 0], ["Zn", "2m", 0.3581, 0, 0.6644], ["Zn", "2n", 0.3472, 0.5, 0.6711]], "relaxed_in": "r²SCAN", "starting_structure": "a calculated one from the Alexandria database"}, "values": {"sites": {"Zr": {"Vzz_1e21_V_per_m2": -1.24, "asymmetry": 0.61, "isotope": "91Zr", "quadrupole_coupling_size_MHz": 5.26, "highest_NQR_line_MHz": 1.48}, "Ni1": {"Vzz_1e21_V_per_m2": 3.05, "asymmetry": 0.87, "isotope": "61Ni", "quadrupole_coupling_size_MHz": 11.9, "highest_NQR_line_MHz": 6.68}, "Ni2": {"Vzz_1e21_V_per_m2": 2.92, "asymmetry": 0.39, "isotope": "61Ni", "quadrupole_coupling_size_MHz": 11.5, "highest_NQR_line_MHz": 5.87}, "Zn1": {"Vzz_1e21_V_per_m2": -1.45, "asymmetry": 0.41, "Vzz_axis": "at 43° to its shortest bond (to Ni)", "isotope": "67Zn", "quadrupole_coupling_size_MHz": 4.29, "highest_NQR_line_MHz": 1.25}, "Zn2": {"Vzz_1e21_V_per_m2": -1.61, "asymmetry": 0.47, "Vzz_axis": "at 53° to its shortest bond (to Ni)", "isotope": "67Zn", "quadrupole_coupling_size_MHz": 4.74, "highest_NQR_line_MHz": 1.37}, "Zn3": {"Vzz_1e21_V_per_m2": -1.72, "asymmetry": 0.3, "Vzz_axis": "at 43° to its shortest bond (to Ni)", "isotope": "67Zn", "quadrupole_coupling_size_MHz": 5.07, "highest_NQR_line_MHz": 1.5}}}, "ground_state": {"method": "r²SCAN", "program": "our DFT code", "energy_above_hull_meV_per_atom": 50, "magnetic_order": "none"}, "notes_on_the_results": {"notes": ["The gradient at Ni1 and Ni2 is less sure than the known error says. In our repeats of gradients over 0.3 × 10²¹ V/m² that passed our other checks, our DFT code's and VASP's sizes differed by over a quarter at 17 of 48 sites of Ni and 12 of 44 of Ir, against 4% of all others.", "At Zr, Ni1 and Ni2, a coarser mesh of k-points may change the gradient by up to a quarter, or by 0.04 × 10²¹ V/m² where it is small.", "Where the asymmetry is near 1, Vzz's sign and axis say little."]}, "run_times": {"this_property": ["Our DFT code, r²SCAN single point with electric field gradients, 2 runs (12 atoms): 25 s (600 k-points) and 48 s (1,260 k-points) on 16 vCPUs (Intel Xeon)."]}}